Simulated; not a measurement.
{"material": "VP on β-Ga₂O₃(100)", "family": "contacts to zinc oxide and gallium oxide", "design": {"semiconductor": "beta-Ga2O3", "face": "(100)", "contact": "VP"}, "name": "VP on β-Ga₂O₃(100)", "semiconductor": "beta-Ga2O3", "semiconductor_face": "(100)", "contact": "VP", "contact_structure": "relaxed from COD 1539250", "contact_space_group": "P6_3/mmc", "spin": "none, so any magnetic order is left out", "terminating_element": null, "segregated_element": null, "method": "Periodic cells of alternating semiconductor and contact, each with two interfaces and its own orientation of the contact, which takes the strain. The learned potential PET-MAD chose each cell's endings and arrangement. The DFT code then relaxed all but the semiconductor's middle in r²SCAN (PAW, 480 eV). A barrier joins r²SCAN's Fermi level to the bulk's HSE06 band edges through the electrostatic potential in that middle. It and the interface energy are means of the cell's two interfaces. The interface energy is against the bulk semiconductor and the strained contact, whose strain energy is the learned potential's, at the chemical potentials given, which are in the middle of any range that is left free, and against the pure element for any added atoms. That with no reservoir has each cell at the potentials that favour it least, of those that the two crystals allow. A relaxation has settled once its forces are under 0.12 eV/Å and the next step promises under 0.03 eV, or once they are under 0.35 eV/Å and two steps have gained under 0.03 eV.", "check_against_measurements": {"summary": "This method failed its comparison with measurements on such contacts. Against published electron barriers of 28 contacts on ZnO and β-Ga₂O₃, it was 0.57 eV off (root mean square), and 0.28 eV too low on average. The difference between two contacts was 0.75 eV off, which is worse than the 0.25 eV of predicting none, as it makes barriers vary with the metal far more than measured ones do. Compounds and interface energies are unchecked. That comparison came before the search was made to favour stoichiometric faces, and a rerun of most of its cases was still worse than predicting none. The calculated gaps of ZnO and β-Ga₂O₃ are only 2.50 and 4.19 eV, against a measured 3.35 (as quoted in Allen's thesis, University of Canterbury, 2008) and 4.88 (as quoted by Mock et al., Physical Review B 96, 245205, 2017), so hole barriers are probably too low. So these values are this method's, and aren't known to be a real contact's.", "properties": {}}, "notes": ["every interface is clean and at 0 K; the search lets the outer 3 to 4 Å of each crystal mix, which for a reactive metal can take up most or all of the contact, as that may be only 11 Å thick", "the search is short and can miss the lowest arrangement, and the barriers have no image lowering or band bending", "the k-mesh is shifted to leave out the zone's centre, so states at a band's very edge aren't sampled; a negative barrier means that the Fermi level lies in the band, and its size is rough", "in choosing the cells, any more or less O than a stoichiometric face has was priced at whichever end of the semiconductor's range of chemical potentials favours it least"], "caution": "Some of these results are doubtful; see the notes after them.", "electron_barrier_eV": 0.0, "hole_barrier_eV": 4.19, "hse06_band_gap_eV": 4.19, "interface_energy_J_per_m2": 1.86, "interface_energy_with_no_reservoir_J_per_m2": 2.66, "values_are": "means over the cells", "cells_without_a_result": 0, "barrier_standard_error_eV": 0.19, "barrier_standard_error_is": "from the 0.27 eV by which such a contact's cells usually scatter", "chemical_potentials_against_the_elements_eV": {"Ga": -2.61, "O": -1.74, "V": -0.89, "P": -0.89}, "cells": [{"contact_face": "(0001)", "contact_strains_percent": [6.5, -3.5], "area_angstrom2": 35.3, "formula": "Ga32O48P16V20", "electron_barrier_eV": -0.03, "hole_barrier_eV": 4.22, "interface_energy_J_per_m2": 2.15, "k_mesh": [6, 4, 1], "largest_force_eV_per_angstrom": 0.096, "relaxation_settled": true, "thickest_mixed_layer_angstrom": 0.0, "contact_atoms": 36, "contact_atoms_over_3.6_angstrom_from_the_semiconductors": 20, "structure_from_the_learned_potential": {"lattice_angstrom": [[0.0, 5.808, 0.0], [-6.077, 0.0, 0.0], [1.521, 1.347, 38.04]], "species": ["V", "V", "V", "V", "P", "P", "P", "P", "V", "V", "V", "V", "O", "O", "O", "O", "Ga", "Ga", "Ga", "Ga", "O", "O", "O", "O", "Ga", "Ga", "Ga", "Ga", "O", "O", "O", "O", "O", "O", "O", "O", "Ga", "Ga", "Ga", "Ga", "O", "O", "O", "O", "Ga", "Ga", "Ga", "Ga", "O", "O", "O", "O", "O", "O", "O", "O", "Ga", "Ga", "Ga", "Ga", "O", "O", "O", "O", "Ga", "Ga", "Ga", "Ga", "O", "O", "O", "O", "O", "O", "O", "O", "Ga", "Ga", "Ga", "Ga", "O", "O", "O", "O", "Ga", "Ga", "Ga", "Ga", "O", "O", "O", "O", "V", "V", "V", "V", "P", "P", "P", "P", "V", "V", "V", "V", "P", "P", "P", "P", "V", "V", "V", "V", "P", "P", "P", "P"], "cartesian_positions_angstrom": [[-3.043, 1.582, -15.978], [-0.005, 1.582, -15.978], [-1.522, 4.349, -15.954], [-4.561, 4.349, -15.954], [-1.523, 0.501, -14.541], [-4.561, 0.501, -14.541], [-3.043, 3.399, -14.307], [-0.004, 3.399, -14.306], [-1.524, 4.586, -12.946], [-4.559, 4.586, -12.946], [-3.042, 1.377, -12.933], [-0.004, 1.377, -12.932], [-4.56, 0.481, -11.849], [-1.522, 0.481, -11.849], [-4.556, 4.049, -10.889], [-1.518, 4.049, -10.889], [-3.036, 2.845, -10.848], [-6.074, 2.844, -10.848], [-4.555, 5.727, -10.067], [-1.516, 5.727, -10.067], [-6.073, 0.146, -9.088], [-3.035, 0.145, -9.088], [-3.038, 2.907, -8.901], [-6.077, 2.907, -8.901], [-4.557, 2.931, -7.851], [-1.519, 2.931, -7.851], [-3.038, -0.03, -7.056], [-6.076, -0.031, -7.057], [-4.556, 4.583, -7.078], [-1.519, 4.583, -7.078], [-4.557, 1.345, -6.906], [-1.517, 1.345, -6.906], [-3.037, 0.149, -5.082], [0.001, 0.149, -5.082], [-3.038, 2.77, -4.931], [0.0, 2.77, -4.931], [-1.519, 1.561, -4.864], [-4.557, 1.561, -4.864], [-3.038, 4.38, -4.054], [0.0, 4.38, -4.054], [-1.519, 4.423, -3.02], [-4.557, 4.423, -3.02], [-1.519, 1.426, -2.931], [-4.557, 1.426, -2.931], [0.0, 1.469, -1.897], [-3.038, 1.469, -1.897], [-1.519, 4.288, -1.087], [-4.557, 4.288, -1.087], [0.0, 3.079, -1.02], [-3.038, 3.079, -1.02], [0.0, 5.69, -0.913], [-3.038, 5.69, -0.913], [-1.519, 4.504, 0.913], [-4.557, 4.504, 0.913], [-1.519, 1.308, 1.02], [-4.557, 1.308, 1.02], [0.0, 0.099, 1.087], [-3.038, 0.099, 1.087], [-1.519, 2.918, 1.897], [-4.557, 2.918, 1.897], [0.0, 2.961, 2.931], [-3.038, 2.961, 2.931], [0.0, 5.772, 3.02], [-3.038, 5.772, 3.02], [-4.557, 0.006, 4.054], [-1.519, 0.006, 4.054], [0.0, 2.826, 4.864], [-3.038, 2.826, 4.864], [-4.557, 1.616, 4.931], [-1.519, 1.616, 4.931], [-4.557, 4.238, 5.083], [-1.518, 4.238, 5.083], [-0.001, 3.041, 6.907], [-3.039, 3.041, 6.907], [-0.001, 5.613, 7.084], [-3.039, 5.613, 7.084], [-4.559, 4.418, 7.057], [-1.52, 4.418, 7.057], [0.001, 1.458, 7.856], [-3.037, 1.458, 7.856], [-1.519, 1.48, 8.906], [-4.557, 1.48, 8.906], [-4.558, 4.237, 9.088], [-1.52, 4.237, 9.088], [-3.04, 4.462, 10.067], [-0.001, 4.462, 10.067], [-1.52, 1.536, 10.849], [-4.558, 1.537, 10.848], [-0.001, 0.331, 10.892], [-3.04, 0.331, 10.892], [-6.075, 3.897, 11.849], [-3.036, 3.897, 11.849], [-1.519, 3.004, 12.935], [-4.557, 3.004, 12.935], [-0.002, 5.598, 12.945], [-3.038, 5.598, 12.945], [-4.559, 0.974, 14.308], [-1.521, 0.974, 14.309], [-0.001, 3.875, 14.544], [-3.039, 3.875, 14.544], [-3.04, 5.834, 15.958], [-0.002, 5.834, 15.958], [-4.559, 2.793, 15.982], [-1.521, 2.793, 15.982], [-0.002, 1.839, 17.512], [-4.559, 4.757, 17.473], [-3.041, 1.839, 17.512], [-1.521, 4.757, 17.472], [-1.522, 2.863, 19.02], [-0.002, 5.766, 19.021], [-4.56, 2.863, 19.02], [-3.04, 5.766, 19.021], [-0.003, 3.884, 20.531], [-4.559, 0.966, 20.57], [-3.041, 3.884, 20.531], [-1.521, 0.966, 20.57]]}, "structure_relaxed_in_r2scan": {"lattice_angstrom": [[0.0, 5.808, 0.0], [-6.077, 0.0, 0.0], [1.522, 1.343, 38.013]], "species": ["V", "V", "V", "V", "P", "P", "P", "P", "V", "V", "V", "V", "O", "O", "O", "O", "Ga", "Ga", "Ga", "Ga", "O", "O", "O", "O", "Ga", "Ga", "Ga", "Ga", "O", "O", "O", "O", "O", "O", "O", "O", "Ga", "Ga", "Ga", "Ga", "O", "O", "O", "O", "Ga", "Ga", "Ga", "Ga", "O", "O", "O", "O", "O", "O", "O", "O", "Ga", "Ga", "Ga", "Ga", "O", "O", "O", "O", "Ga", "Ga", "Ga", "Ga", "O", "O", "O", "O", "O", "O", "O", "O", "Ga", "Ga", "Ga", "Ga", "O", "O", "O", "O", "Ga", "Ga", "Ga", "Ga", "O", "O", "O", "O", "V", "V", "V", "V", "P", "P", "P", "P", "V", "V", "V", "V", "P", "P", "P", "P", "V", "V", "V", "V", "P", "P", "P", "P"], "cartesian_positions_angstrom": [[-3.041, 1.59, -15.976], [-0.003, 1.59, -15.976], [-1.522, 4.357, -15.952], [-4.56, 4.357, -15.952], [-1.522, 0.505, -14.536], [-4.56, 0.505, -14.536], [-3.041, 3.392, -14.29], [-0.003, 3.392, -14.289], [-1.522, 4.58, -12.954], [-4.56, 4.58, -12.954], [-3.041, 1.352, -12.932], [-0.003, 1.352, -12.932], [-4.56, 0.476, -11.848], [-1.522, 0.476, -11.848], [-4.558, 4.052, -10.86], [-1.519, 4.052, -10.86], [-3.038, 2.836, -10.862], [-6.076, 2.836, -10.861], [-4.557, 5.74, -10.074], [-1.519, 5.74, -10.074], [-6.076, 0.121, -9.052], [-3.038, 0.121, -9.052], [-3.038, 2.898, -8.872], [-6.076, 2.897, -8.872], [-4.557, 2.937, -7.852], [-1.519, 2.937, -7.852], [-3.038, -0.034, -7.065], [-6.077, -0.034, -7.065], [-4.557, 4.573, -7.017], [-1.52, 4.573, -7.017], [-4.558, 1.347, -6.872], [-1.519, 1.347, -6.872], [-3.038, 0.158, -5.046], [0.0, 0.158, -5.046], [-3.038, 2.77, -4.931], [0.0, 2.77, -4.931], [-1.519, 1.561, -4.864], [-4.557, 1.561, -4.864], [-3.038, 4.38, -4.054], [0.0, 4.38, -4.054], [-1.519, 4.423, -3.02], [-4.557, 4.423, -3.02], [-1.519, 1.426, -2.931], [-4.557, 1.426, -2.931], [0.0, 1.469, -1.897], [-3.038, 1.469, -1.897], [-1.519, 4.288, -1.087], [-4.557, 4.288, -1.087], [0.0, 3.079, -1.02], [-3.038, 3.079, -1.02], [0.0, 5.69, -0.913], [-3.038, 5.69, -0.913], [-1.519, 4.504, 0.913], [-4.557, 4.504, 0.913], [-1.519, 1.308, 1.02], [-4.557, 1.308, 1.02], [0.0, 0.099, 1.087], [-3.038, 0.099, 1.087], [-1.519, 2.918, 1.897], [-4.557, 2.918, 1.897], [0.0, 2.961, 2.931], [-3.038, 2.961, 2.931], [0.0, 5.772, 3.02], [-3.038, 5.772, 3.02], [-4.557, 0.006, 4.054], [-1.519, 0.006, 4.054], [0.0, 2.826, 4.864], [-3.038, 2.826, 4.864], [-4.557, 1.616, 4.931], [-1.519, 1.616, 4.931], [-4.558, 4.229, 5.046], [-1.52, 4.229, 5.046], [0.001, 3.039, 6.873], [-3.037, 3.039, 6.873], [0.001, 5.621, 7.018], [-3.038, 5.621, 7.018], [-4.557, 4.42, 7.066], [-1.519, 4.42, 7.066], [0.001, 1.449, 7.854], [-3.037, 1.449, 7.854], [-1.518, 1.486, 8.874], [-4.556, 1.486, 8.874], [-4.557, 4.26, 9.054], [-1.518, 4.26, 9.054], [-3.038, 4.448, 10.077], [0.001, 4.448, 10.077], [-1.518, 1.544, 10.864], [-4.556, 1.544, 10.863], [0.001, 0.327, 10.865], [-3.038, 0.327, 10.865], [-6.076, 3.902, 11.851], [-3.037, 3.902, 11.851], [-1.518, 3.027, 12.936], [-4.557, 3.027, 12.936], [0.0, 5.602, 12.958], [-3.038, 5.602, 12.958], [-4.557, 0.986, 14.292], [-1.519, 0.986, 14.292], [0.0, 3.871, 14.54], [-3.038, 3.871, 14.541], [-3.038, 5.828, 15.954], [-0.0, 5.828, 15.954], [-4.557, 2.786, 15.98], [-1.519, 2.786, 15.98], [-0.0, 1.837, 17.507], [-4.558, 4.758, 17.463], [-3.038, 1.837, 17.507], [-1.519, 4.758, 17.463], [-1.519, 2.86, 19.009], [-0.0, 5.764, 19.01], [-4.558, 2.86, 19.009], [-3.038, 5.764, 19.01], [-0.0, 3.883, 20.512], [-4.558, 0.962, 20.555], [-3.038, 3.883, 20.512], [-1.519, 0.962, 20.555]]}}, {"contact_face": "(10-10)", "contact_strains_percent": [-3.5, -6.2], "area_angstrom2": 35.3, "formula": "Ga32O49P16V18", "electron_barrier_eV": 0.03, "hole_barrier_eV": 4.15, "interface_energy_J_per_m2": 1.56, "rough_electron_barriers_at_the_semiconductors_upper_and_lower_faces_from_the_field_in_its_middle_eV": [0.23, -0.17], "k_mesh": [6, 4, 1], "largest_force_eV_per_angstrom": 0.115, "relaxation_settled": true, "thickest_mixed_layer_angstrom": 0.0, "contact_atoms": 34, "contact_atoms_over_3.6_angstrom_from_the_semiconductors": 21, "structure_from_the_learned_potential": {"lattice_angstrom": [[0.0, 5.808, 0.0], [-6.077, 0.0, 0.0], [1.532, 1.205, 37.46]], "species": ["V", "V", "V", "V", "P", "P", "P", "P", "V", "V", "V", "V", "Ga", "Ga", "O", "O", "O", "O", "Ga", "Ga", "O", "O", "O", "O", "Ga", "Ga", "Ga", "Ga", "O", "O", "O", "O", "O", "O", "O", "O", "Ga", "Ga", "Ga", "Ga", "O", "O", "O", "O", "Ga", "Ga", "Ga", "Ga", "O", "O", "O", "O", "O", "O", "O", "O", "Ga", "Ga", "Ga", "Ga", "O", "O", "O", "O", "Ga", "Ga", "Ga", "Ga", "O", "O", "O", "O", "O", "O", "O", "O", "Ga", "Ga", "Ga", "Ga", "O", "O", "O", "O", "Ga", "Ga", "Ga", "Ga", "O", "O", "O", "O", "O", "V", "V", "P", "P", "P", "P", "V", "V", "V", "V", "P", "P", "P", "P", "V", "V", "V", "V", "P", "P", "P", "P"], "cartesian_positions_angstrom": [[-3.042, 4.384, -15.726], [-6.08, 4.383, -15.729], [-6.08, 1.432, -15.765], [-3.042, 1.433, -15.768], [-4.561, 2.901, -14.842], [-1.523, 2.901, -14.842], [-6.075, 0.008, -13.786], [-3.037, 0.009, -13.785], [-4.554, 1.602, -12.98], [-1.516, 1.602, -12.98], [-4.555, 4.212, -12.994], [-1.516, 4.212, -12.994], [-3.039, 2.909, -10.981], [-6.077, 2.909, -10.981], [-4.555, 1.524, -10.973], [-1.516, 1.524, -10.973], [-4.555, 4.291, -10.963], [-1.517, 4.291, -10.963], [-4.554, 0.004, -9.927], [-1.516, 0.004, -9.927], [-0.0, 2.894, -9.035], [-3.039, 2.893, -9.036], [-6.074, 0.049, -8.954], [-3.035, 0.05, -8.954], [-4.558, 2.898, -7.934], [-1.519, 2.898, -7.934], [0.0, 5.722, -7.011], [-3.038, 5.721, -7.011], [-4.557, 4.504, -7.043], [-1.518, 4.503, -7.042], [-1.518, 1.338, -6.919], [-4.556, 1.338, -6.919], [-3.038, 0.147, -5.073], [0.001, 0.147, -5.073], [-3.038, 2.77, -4.931], [0.0, 2.77, -4.931], [-1.519, 1.561, -4.864], [-4.557, 1.561, -4.864], [-3.038, 4.38, -4.054], [0.0, 4.38, -4.054], [-1.519, 4.423, -3.02], [-4.557, 4.423, -3.02], [-1.519, 1.426, -2.931], [-4.557, 1.426, -2.931], [0.0, 1.469, -1.897], [-3.038, 1.469, -1.897], [-1.519, 4.288, -1.087], [-4.557, 4.288, -1.087], [0.0, 3.079, -1.02], [-3.038, 3.079, -1.02], [0.0, 5.69, -0.913], [-3.038, 5.69, -0.913], [-1.519, 4.504, 0.913], [-4.557, 4.504, 0.913], [-1.519, 1.308, 1.02], [-4.557, 1.308, 1.02], [0.0, 0.099, 1.087], [-3.038, 0.099, 1.087], [-1.519, 2.918, 1.897], [-4.557, 2.918, 1.897], [0.0, 2.961, 2.931], [-3.038, 2.961, 2.931], [0.0, 5.772, 3.02], [-3.038, 5.772, 3.02], [-4.557, 0.006, 4.054], [-1.519, 0.006, 4.054], [0.0, 2.826, 4.864], [-3.038, 2.826, 4.864], [-4.557, 1.616, 4.931], [-1.519, 1.616, 4.931], [-4.557, 4.238, 5.081], [-1.519, 4.236, 5.073], [-3.025, 3.04, 6.894], [-0.015, 3.04, 6.894], [-3.026, 5.63, 7.036], [-0.016, 5.631, 7.036], [-4.56, 4.437, 7.049], [-1.521, 4.419, 7.062], [-3.016, 1.454, 7.831], [-0.02, 1.454, 7.832], [-4.557, 1.512, 8.84], [-1.519, 1.514, 8.934], [-4.558, 4.278, 8.999], [-1.521, 4.283, 9.081], [-3.07, 4.316, 10.067], [-6.047, 4.318, 10.066], [-4.558, 1.412, 10.7], [-1.52, 1.261, 10.819], [-6.016, 0.156, 10.909], [-3.099, 0.155, 10.91], [-3.172, 2.782, 11.144], [-5.941, 2.784, 11.143], [-1.52, 1.627, 12.641], [-0.06, 2.686, 13.238], [-2.974, 2.685, 13.239], [-4.559, 4.21, 14.04], [-1.518, 4.217, 14.096], [-3.059, 1.109, 14.883], [-6.046, 1.111, 14.883], [-4.548, 2.652, 15.874], [-1.514, 2.624, 15.927], [-4.553, 5.553, 16.053], [-1.514, 5.574, 16.054], [-6.073, 4.07, 16.943], [-3.028, 4.072, 16.944], [-1.511, 1.233, 17.837], [-4.55, 1.245, 17.816], [-3.04, 5.56, 18.765], [-6.062, 5.56, 18.764], [-3.029, 2.665, 18.85], [-6.072, 2.665, 18.85], [-1.511, 4.136, 19.839], [-4.55, 4.129, 19.841], [-3.029, 1.193, 20.678], [-6.067, 1.192, 20.678]]}, "structure_relaxed_in_r2scan": {"lattice_angstrom": [[0.0, 5.808, 0.0], [-6.077, 0.0, 0.0], [1.522, 1.235, 37.51]], "species": ["V", "V", "V", "V", "P", "P", "P", "P", "V", "V", "V", "V", "Ga", "Ga", "O", "O", "O", "O", "Ga", "Ga", "O", "O", "O", "O", "Ga", "Ga", "Ga", "Ga", "O", "O", "O", "O", "O", "O", "O", "O", "Ga", "Ga", "Ga", "Ga", "O", "O", "O", "O", "Ga", "Ga", "Ga", "Ga", "O", "O", "O", "O", "O", "O", "O", "O", "Ga", "Ga", "Ga", "Ga", "O", "O", "O", "O", "Ga", "Ga", "Ga", "Ga", "O", "O", "O", "O", "O", "O", "O", "O", "Ga", "Ga", "Ga", "Ga", "O", "O", "O", "O", "Ga", "Ga", "Ga", "Ga", "O", "O", "O", "O", "O", "V", "V", "P", "P", "P", "P", "V", "V", "V", "V", "P", "P", "P", "P", "V", "V", "V", "V", "P", "P", "P", "P"], "cartesian_positions_angstrom": [[-3.037, 4.365, -15.759], [-6.075, 4.381, -15.644], [-6.075, 1.422, -15.843], [-3.037, 1.41, -15.777], [-4.552, 2.876, -14.85], [-1.522, 2.876, -14.849], [-6.076, 0.136, -13.769], [-3.038, -0.137, -13.793], [-4.311, 1.593, -12.948], [-1.765, 1.593, -12.948], [-4.756, 4.209, -12.983], [-1.321, 4.209, -12.982], [-3.038, 2.975, -10.986], [-6.076, 2.868, -11.004], [-4.581, 1.527, -10.945], [-1.495, 1.527, -10.945], [-4.542, 4.306, -10.942], [-1.534, 4.306, -10.942], [-4.559, 0.013, -9.91], [-1.517, 0.013, -9.91], [-0.001, 2.898, -8.994], [-3.039, 2.901, -8.993], [-6.076, 0.045, -8.912], [-3.038, 0.051, -8.916], [-4.56, 2.906, -7.928], [-1.518, 2.906, -7.928], [-0.001, 5.716, -7.002], [-3.039, 5.718, -7.004], [-4.558, 4.498, -6.987], [-1.521, 4.498, -6.987], [-1.52, 1.341, -6.883], [-4.558, 1.341, -6.883], [-3.038, 0.155, -5.04], [0.0, 0.155, -5.041], [-3.038, 2.77, -4.931], [0.0, 2.77, -4.931], [-1.519, 1.561, -4.864], [-4.557, 1.561, -4.864], [-3.038, 4.38, -4.054], [0.0, 4.38, -4.054], [-1.519, 4.423, -3.02], [-4.557, 4.423, -3.02], [-1.519, 1.426, -2.931], [-4.557, 1.426, -2.931], [0.0, 1.469, -1.897], [-3.038, 1.469, -1.897], [-1.519, 4.288, -1.087], [-4.557, 4.288, -1.087], [0.0, 3.079, -1.02], [-3.038, 3.079, -1.02], [0.0, 5.69, -0.913], [-3.038, 5.69, -0.913], [-1.519, 4.504, 0.913], [-4.557, 4.504, 0.913], [-1.519, 1.308, 1.02], [-4.557, 1.308, 1.02], [0.0, 0.099, 1.087], [-3.038, 0.099, 1.087], [-1.519, 2.918, 1.897], [-4.557, 2.918, 1.897], [0.0, 2.961, 2.931], [-3.038, 2.961, 2.931], [0.0, 5.772, 3.02], [-3.038, 5.772, 3.02], [-4.557, 0.006, 4.054], [-1.519, 0.006, 4.054], [0.0, 2.826, 4.864], [-3.038, 2.826, 4.864], [-4.557, 1.616, 4.931], [-1.519, 1.616, 4.931], [-4.557, 4.227, 5.041], [-1.518, 4.226, 5.037], [-3.028, 3.038, 6.862], [-0.008, 3.038, 6.862], [-3.028, 5.64, 6.977], [-0.007, 5.64, 6.976], [-4.556, 4.439, 7.043], [-1.517, 4.426, 7.061], [-3.028, 1.448, 7.836], [-0.006, 1.448, 7.835], [-4.556, 1.504, 8.842], [-1.517, 1.505, 8.889], [-4.555, 4.285, 8.96], [-1.517, 4.291, 9.021], [-3.062, 4.321, 10.039], [-6.048, 4.321, 10.038], [-4.555, 1.409, 10.752], [-1.517, 1.277, 10.798], [-6.026, 0.155, 10.858], [-3.084, 0.154, 10.86], [-3.126, 2.77, 11.064], [-5.982, 2.77, 11.064], [-1.515, 1.617, 12.623], [-0.039, 2.664, 13.179], [-2.992, 2.664, 13.18], [-4.554, 4.214, 14.012], [-1.516, 4.212, 14.067], [-3.059, 1.142, 14.908], [-6.049, 1.142, 14.907], [-4.555, 2.683, 15.865], [-1.515, 2.648, 15.914], [-4.554, 5.574, 16.06], [-1.516, 5.592, 16.058], [-6.072, 4.086, 16.968], [-3.036, 4.086, 16.968], [-1.515, 1.267, 17.846], [-4.553, 1.258, 17.832], [-3.023, 5.577, 18.764], [-6.083, 5.577, 18.765], [-3.047, 2.682, 18.896], [-6.059, 2.682, 18.896], [-1.515, 4.142, 19.862], [-4.553, 4.176, 19.867], [-3.038, 1.194, 20.703], [-6.068, 1.194, 20.703]]}}], "notes_on_the_results": {"notes": ["at electron barriers under 0.31 eV the Fermi level is inside r²SCAN's own conduction band, whose electrons may hold the barrier up", "the search could add or remove atoms at the chemical potentials given, as if from a reservoir, and the interface energy includes what that gained; had the two crystals been their only source, with pure elements left over, the same cells would give 2.66 J/m², or less if those elements reacted in turn", "the valence edge is the highest level on the k-mesh, without spin–orbit coupling, so the gap and the hole barrier may be a little over this method's converged values"]}, "run_times": ["structure search with the learned potential PET-MAD, 2 runs (115 to 116 atoms): 762 to 764 s each on 16 vCPUs (AMD EPYC).", "r²SCAN relaxation, 2 runs (115 to 116 atoms): 111 to 148 s each on 16 vCPUs (Intel Xeon).", "r²SCAN single point (116 atoms): 820 s on 16 vCPUs (Intel Xeon).", "r²SCAN single point (115 atoms): 136 s on 16 vCPUs (Intel Xeon)."]}